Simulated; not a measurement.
{"formula": "V4Ru5Ga", "space_group": "P4/mmm", "property": "magnetic ground state among collinear orders", "method": {"name": "r²SCAN", "program": "dft", "known_error": "On metals of V to Ni other than oxides and halides in our tests, it told rightly whether a magnet has a net moment or is an antiferromagnet in 82 of 96, made strong magnets' net moments 14% too large on average, and gave moments to 13 of 22 that have no magnetic order. Its competing phases and elements may have used any of our builds. Put on one zero, their energies agreed within 0.13 meV per atom in nine of ten, but about one magnetic run in fifty ended in another state."}, "notes": ["The moments are spins alone, and a site's is that within a sphere whose radius is about 0.4 of its atom's shortest bond.", "A label such as V1 counts that element's sites, in the structure's order.", "The polarisation is averaged over about 0.1 eV.", "Moments that are too large can reverse the polarisation's sign, as they do in iron.", "In our tests r²SCAN made most magnetic metals' net moments too large, a few by over half. A weak moment can be several times too large, and even a large one may not be real."], "caution": "Some of these results are doubtful; see the notes after them.", "values": {"magnetic_order": "ferromagnetic", "kind_of_order_is_decided_in_this_method": false, "net_moment_μB_per_formula_unit": 2.4, "magnetisation_T": 0.21, "site_moments_μB": {"V1": 0.67, "V2": 0.69, "Ru1": -0.11, "Ru2": -0.11, "Ru3": -0.12}, "spin_polarisation_at_fermi_level_percent": 69, "list_of_orders": [{"order": "parallel spins", "energy_meV_per_magnetic_atom": 0}, {"order": "spins opposed in none of the V1–V1 pairs at 3.01 Å, none of the V1–V2 pairs at 3.02 Å and all of the V2–V2 pairs at 5.90 Å", "energy_meV_per_magnetic_atom": 0.9}, {"order": "spins opposed in none of the V1–V1 pairs at 3.01 Å, half of the V1–V2 pairs at 3.02 Å and all of the V2–V2 pairs at 5.90 Å", "energy_meV_per_magnetic_atom": 9.3}]}, "structure": {"cell": {"a": 2.993, "c": 14.966}, "sites": [["V", "2g", 0, 0, 0.1007], ["V", "2g", 0, 0, 0.3028], ["Ru", "1c", 0.5, 0.5, 0], ["Ru", "2h", 0.5, 0.5, 0.1972], ["Ru", "2h", 0.5, 0.5, 0.3969], ["Ga", "1b", 0, 0, 0.5]], "relaxed_in": "r²SCAN", "starting_structure": "a calculated one from the Alexandria database"}, "ground_state": {"method": "r²SCAN", "program": "dft", "energy_above_hull_meV_per_atom": 35}, "notes_on_the_results": {"notes": ["By their coarse meshes of k-points, the list's energies can be several meV off.", "The magnetic order is undecided, since the lowest states are too close to rank with confidence. One of them has opposed spins and no net moment, and the values are for another.", "This is the lowest state found from 28 collinear starts. The list's distances and energies, per V, are from rougher runs with fewer k-points, on the structure relaxed from parallel spins. With the full k-points, and relaxed only where that promised a gain, the best other state lies 0.8 meV per V higher. The list leaves out further states, from +11.5 up."]}}